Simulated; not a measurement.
{"formula": "Ba3CaSb2O9", "space_group": "P-3m1", "property": "refractive index and optical absorption", "method": {"name": "r²SCAN by independent particles, moved to HSE06's gap, without excitons, local fields, phonons or spin–orbit coupling", "program": "dft", "known_error": "In our tests on 54 crystals with direct gaps over 1.2 eV, it missed the refractive index measured below the gap by 3% on average, while Abbe numbers were about a quarter too high, and absorption near the edge was often only half the measured."}, "notes": ["If p, d or f levels of Sb form a band edge, spin–orbit coupling mixes them, which can brighten a weak or forbidden transition, though not one that parity forbids, and can shrink the spread between polarisations.", "The onsets share the error of HSE06's gap. In our tests on 31 oxides and halides of Zn, Cd, Ga, In, Ge, Sn or Sb, HSE06's gap was nearly always narrower than the measured one, by 0.55 eV on average.", "The remaining notes are on the crystal's structure and ground state.", "The gap in r²SCAN is typically 20 to 30% too narrow, by our tests."], "caution": "The crystal's structure or ground state is in some doubt; see the notes after the results.", "values": {"refractive_index_at_long_wavelengths": 1.96, "electronic_permittivity": 3.85, "refractive_index_at_589_nm": 2.01, "refractive_index_at_589_nm_by_polarisation": {"across c": 2.0, "along c": 2.01}, "birefringence_at_long_wavelengths": 0.007, "birefringence_at_589_nm": 0.011, "abbe_number": 29, "onset_of_direct_absorption_at_1_per_μm_eV": 3.42, "onset_above_band_gap_eV": 0.65, "onset_of_direct_absorption_at_10_per_μm_eV": 4.72, "direct_absorption_at_589_nm_per_μm": 0, "efficiency_of_an_ideal_solar_cell_0.5_μm_thick_by_direct_absorption_percent": 1.5}, "structure": {"cell": {"a": 5.894, "c": 7.279}, "sites": [["Ba", "1a", 0, 0, 0], ["Ba", "2d", "1/3", "2/3", 0.3402], ["Ca", "1b", 0, 0, 0.5], ["Sb", "2d", "1/3", "2/3", 0.8348], ["O", "3e", 0.5, 0, 0], ["O", "6i", 0.1756, 0.8244, 0.6875]], "relaxed_in": "r²SCAN", "starting_structure": "a calculated one from the Alexandria database"}, "ground_state": {"method": "r²SCAN", "program": "dft", "energy_above_hull_meV_per_atom": 7, "magnetic_order": "none"}, "notes_on_the_results": {"notes": ["Every transition is moved up by 0.91 eV, which makes the least direct gap 2.91 eV, as in HSE06. The band gap in HSE06 is 2.77 eV, and without phonons nothing is absorbed between the two.", "The transition across r²SCAN's least direct gap, at Γ, is weak: its Kane energy 2|p|²/m is 0.06 eV, as a mean over polarisations (0.09 across c and 0.00 along c). That is summed over the 2 transitions within about 0.03 eV of the lowest. The first transition at that point whose mean Kane energy is 1 eV or more lies 0.47 eV higher.", "Direct absorption that is under 1 per μm, but can still matter in a thick piece, begins at the least direct gap of 2.91 eV.", "Some polarisation reaches 1 per μm at 3.39 eV, and at 3.58 eV all of them do, a spread of 0.20 eV. By axis, it is first reached at 3.58 eV across c and 3.39 eV along c.", "Up to 10 eV, the mean ε₂, smoothed by 0.1 eV, has peaks of 1.1 at 5.4 eV and 5.7 at 8.7 eV.", "Sunlight (AM1.5G) offers 3.3 mA/cm² above the band gap of 2.77 eV, of which a film 500 nm thick on a mirror, with no reflection at its front, absorbs 0.7 by direct transitions. With only the radiative loss of a perfect absorber with that gap, a film's efficiency would be 1.5%.", "The remaining notes are on the crystal's structure and ground state.", "The crystal lies 7 meV per atom above another structure of this formula, a measured one (COD 2104082) in space group C2/c."]}, "run_times": {"this_property": ["HSE06 single point with band energies (15 atoms, 4×4×4 k-mesh, bands at 1 k-point): 27 s on 16 vCPUs (AMD EPYC).", "r²SCAN single point with independent-particle optics, 2 runs (15 atoms, 100 k-points): 15 s (1 k-point for the optics, 43 empty bands) and 13 min (67 empty bands, k·p interpolation between the k-points) on 4 vCPUs (AMD EPYC).", "Together these used 59 vCPU-minutes."]}}